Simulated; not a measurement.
{"formula": "HgMn(SeO4)2", "space_group": "C2/m", "property": "electric field gradients and quadrupole couplings", "method": {"name": "r²SCAN+U (U = 1.7 eV on Mn)", "program": "dft", "known_error": "These runs use the DFT code's usual PAW data, as the ground state did."}, "notes": ["The gradients are for atoms at rest. Vzz is the tensor's principal value of largest size. A coupling is the size of eQVzz/h, for the isotope's tabulated quadrupole moment Q (Stone, IAEA, INDC(NDS)-0833, 2021). A site's number counts its element's sites in the structure's order.", "Spin–orbit coupling is left out, which can move the gradients at and beside Hg. In our tests it moved some heavy elements' by next to nothing, and Bi's in Bi₂Se₃ by over half.", "We haven't compared a gradient at Hg with measurement, so the known error doesn't cover it.", "The gradients are those of the magnetic state, whose order, uneven filling of the orbitals or slight distortion can give a site a gradient or an asymmetry that the structure's symmetry forbids. Where it makes a site's atoms differ, the largest is given. An NQR line leaves out the hyperfine field of that order, which would split it.", "The remaining notes are on the crystal's structure and ground state.", "In our tests on oxides of divalent Mn or Ni, the gap in r²SCAN with a U was mostly too narrow, by up to 1.8 eV.", "r²SCAN+U can choose the wrong magnetic order, or give one to a crystal that really has none."], "caution": "Some of these results are doubtful; see the notes after them.", "structure": {"cell": {"a": 8.493, "b": 5.676, "c": 7.247, "beta": 93.86}, "sites": [["Hg", "2a", 0, 0, 0], ["Mn", "2c", 0, 0, 0.5], ["Se", "4i", 0.3494, 0, 0.2673], ["O", "4i", 0.2379, 0, 0.4408], ["O", "4i", 0.2533, 0, 0.0601], ["O", "8j", 0.0369, 0.2623, 0.7229]], "relaxed_in": "r²SCAN+U (U = 1.7 eV on Mn)", "starting_structure": "a calculated one from the Alexandria database"}, "values": {"sites": {"Hg": {"Vzz_1e21_V_per_m2": -30.4, "asymmetry": 0.34, "Vzz_axis": "towards a neighbouring O", "isotope": "201Hg", "quadrupole_coupling_size_MHz": 284, "highest_NQR_line_MHz": 145}, "Mn": {"Vzz_1e21_V_per_m2": -2.57, "asymmetry": 0.32, "isotope": "55Mn", "quadrupole_coupling_size_MHz": 20.5, "highest_NQR_line_MHz": 6.03}, "Se": {"Vzz_1e21_V_per_m2": 1.43, "asymmetry": 0.91}, "O1": {"Vzz_1e21_V_per_m2": 17.9, "asymmetry": 0.19, "isotope": "17O", "quadrupole_coupling_size_MHz": 11.1, "highest_NQR_line_MHz": 3.31}, "O2": {"Vzz_1e21_V_per_m2": 17.3, "asymmetry": 0.55, "isotope": "17O", "quadrupole_coupling_size_MHz": 10.7, "highest_NQR_line_MHz": 3.06}, "O3": {"Vzz_1e21_V_per_m2": 17.2, "asymmetry": 0.26, "isotope": "17O", "quadrupole_coupling_size_MHz": 10.6, "highest_NQR_line_MHz": 3.15}}}, "ground_state": {"method": "r²SCAN+U", "program": "dft", "energy_above_hull_meV_per_atom": 28, "magnetic_order": "antiferromagnetic"}, "notes_on_the_results": {"notes": ["Where the asymmetry is near 1, Vzz's sign and axis say little."]}, "run_times": {"this_property": ["r²SCAN+U single point with electric field gradients (24 atoms, 128 k-points, spin-polarised): 64 s on 16 vCPUs (Intel Xeon)."]}}